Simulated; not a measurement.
{"formula": "MgRuSi", "space_group": "Pnma", "property": "relaxed structure and formation energy", "method": {"name": "r²SCAN", "program": "dft", "known_error": "On alloys and other crystals with few anions or none in our tests, it missed measured formation enthalpies by 0.05 eV per atom and volumes by 1.5% on average. Its competing phases and elements may have used one too. Put on one zero, their energies agreed within 0.13 meV per atom in nine of ten, but about one magnetic run in fifty ended in another state."}, "notes": ["A learned potential took the relaxation's first steps, and DFT finished it. No distortion of lower symmetry was looked for, except any that an order of spins or orbitals brings, so the crystal may be unstable against one.", "The hull is built from a list of measured and predicted phases of these elements, in the same method. Most of those were relaxed by a learned potential and then loosely by DFT, which in a few left the potential's cell as it was.", "In our tests the cohesive energies of 22 transition metals missed by 0.4 eV per atom on average, and a compound carries its elements' errors in proportion.", "The states at the Fermi level are averaged over about 0.1 eV.", "The formation energy is relative to hcp Mg, hcp Ru and diamond Si.", "Our list of phases has no other structure of this formula, so none was compared."], "structure": {"cell": {"a": 6.685, "b": 3.978, "c": 6.909}, "sites": [["Mg", "4c", 0.0092, 0.25, 0.1681], ["Ru", "4c", 0.1551, 0.25, 0.5557], ["Si", "4c", 0.3003, 0.25, 0.8745]], "relaxed_in": "r²SCAN", "before_relaxation": {"source": "a calculated one from the Open Quantum Materials Database", "space_group": "Pnma", "cell": {"a": 6.717, "b": 4.008, "c": 6.959}, "sites": [["Mg", "4c", 0.0092, 0.25, 0.1684], ["Ru", "4c", 0.1556, 0.25, 0.5566], ["Si", "4c", 0.2998, 0.25, 0.8749]]}}, "values": {"formation_energy_eV_per_atom": -0.518, "energy_above_hull_meV_per_atom": 0, "cohesive_energy_eV_per_atom": 4.74, "band_gap_eV": 0.0, "states_at_fermi_level_per_eV_per_atom": 0.36, "unenhanced_sommerfeld_coefficient_mJ_per_K2_per_mol_of_atoms": 0.86, "density_g_per_cm3": 5.55, "volume_Å3_per_atom": 15.31, "magnetic_order": "none", "dimensions_of_bonding": 3, "is_polar": false, "nearest_neighbours_Å": {"Ru–Si": 2.37, "Mg–Si": 2.76}, "neighbours": {"Mg": "5 Si (2 at 2.76, 1 at 2.81 and 2 at 2.88 Å), 6 Ru at 2.83 to 3.10 Å and 2 Mg at 3.06 Å [1 more Si at 3.45 Å]", "Ru": "4 Si (2 at 2.37, 1 at 2.41 and 1 at 2.42 Å), 6 Mg at 2.83 to 3.10 Å and 2 Ru at 2.97 Å", "Si": "4 Ru (2 at 2.37, 1 at 2.41 and 1 at 2.42 Å) and 5 Mg (2 at 2.76, 1 at 2.81 and 2 at 2.88 Å) [1 more Mg at 3.45 Å]"}, "shortest_distances_of_other_pairs_Å": {"Si–Si": 3.75}, "lowest_mixture_of_other_formulas": [{"formula": "MgRu6Si5", "space_group": "Immm", "share_of_atoms": 0.667, "formation_energy_eV_per_atom": -0.632, "structure_is_from": "Alexandria"}, {"formula": "Mg2Si", "space_group": "Fm-3m", "share_of_atoms": 0.167, "formation_energy_eV_per_atom": -0.204, "structure_is_from": "the Materials Project"}, {"formula": "Mg", "share_of_atoms": 0.167}], "energy_above_that_mixture_meV_per_atom": -63}, "notes_on_the_results": {"notes": ["The relaxed crystal is itself among the listed phases, one from OQMD.", "No lower state came from starting with parallel spins."]}, "run_times": {"relaxation_and_ground_state": ["The learned potential PET-MAD, first guess at the structure, which DFT may not use (12 atoms): 12 s on 4 vCPUs (AMD EPYC).", "r²SCAN single point, 5 runs (12 atoms): from 9 s (168 k-points, light settings) to 20 s (168 k-points, spin-polarised, light settings) on 4 vCPUs (AMD EPYC), summing to 83 s.", "r²SCAN relaxation (12 atoms, 224 k-points, 6 steps): 10 s on 16 vCPUs (AMD EPYC).", "r²SCAN single point with band energies (12 atoms, 224 k-points, bands at 222 k-points): 9 s on 16 vCPUs (AMD EPYC).", "Together these used 11 vCPU-minutes."]}}